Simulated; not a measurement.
{"formula": "Ce3CmZr4O14", "space_group": "R-3m", "property": "magnetic ground state among collinear orders", "method": {"name": "r²SCAN+U (U = 1 eV on Ce)", "program": "dft", "known_error": "On oxides and halides of Ce and uranium we have tested it on only two measured magnets, which are too few to give its error."}, "notes": ["The moments are spins alone, and a site's is that within a sphere whose radius is about 0.4 of its atom's shortest bond.", "The values with spin–orbit coupling rest on a further run, with no atom moved and the spins started along c. All the others leave it out. A small change in Ce's spin doesn't show that the coupling matters little.", "Nearly all the compounds of Cm from which the hull is built are copies of like elements' compounds, so a missing competing phase is likelier than usual.", "The electrons with a U may settle in several states, and this is the lowest that a search found in this cell. The moment on Ce is the spin alone, without the orbital moment, which opposes the spin and is usually larger.", "In our tests on UO₂, CeO₂ and CeF₃, the gap in r²SCAN+U was about 1 to 3 eV too narrow (against the measured gaps in Chen and Kaltsoyannis, J. Phys. Chem. C 126, 11426, 2022; Lukens et al., Chemical Science, 2023; and Itoh et al., Journal of Luminescence, 2009)."], "caution": "Some of these results are doubtful; see the notes after them.", "structure": {"cell": {"a": 7.594, "c": 18.58}, "sites": [["Ce", "9d", 0.5, 0, 0.5], ["Cm", "3a", 0, 0, 0], ["Zr", "3b", 0, 0, 0.5], ["Zr", "9e", 0.5, 0, 0], ["O", "6c", 0, 0, 0.1241], ["O", "18h", 0.1387, 0.8613, 0.4443], ["O", "18h", 0.1396, 0.8604, 0.6943]], "relaxed_in": "r²SCAN+U (U = 1 eV on Ce)", "starting_structure": "a guess, made by putting other elements into another crystal's structure, with its cell estimated from like compounds, by learned potentials and a fit to DFT's volumes"}, "values": {"magnetic_order": "ferromagnetic", "kind_of_order_is_decided_in_this_method": false, "net_moment_μB_per_formula_unit": 10.0, "magnetisation_T": 0.38, "site_moments_μB": {"Ce": 0.94, "Cm": 6.37}, "with_spin_orbit": {"sizes_of_spin_moments_μB": {"Ce": 0.93, "Cm": 6.2}, "net_spin_moment_μB_per_formula_unit": 9.8}, "without_it_on_the_same_k_points": {"sizes_of_spin_moments_μB": {"Ce": 0.94, "Cm": 6.37}, "net_spin_moment_μB_per_formula_unit": 10.0}, "list_of_orders": [{"order": "spins opposed in 1/3 of the Ce–Ce pairs at 3.80 Å, half at 6.57 Å and 1/6 of the Ce–Cm pairs at 3.79 Å", "energy_meV_per_magnetic_atom": -0.1}, {"order": "parallel spins", "energy_meV_per_magnetic_atom": 0}, {"order": "spins opposed in 2/3 of the Ce–Ce pairs at 3.80 Å, 2/3 at 6.57 Å and 1/3 of the Ce–Cm pairs at 3.79 Å", "energy_meV_per_magnetic_atom": 0.1}, {"order": "Ce opposed to Cm (spins opposed in none of the Ce–Ce pairs at 3.80 Å, none at 6.57 Å and all of the Ce–Cm pairs at 3.79 Å)", "energy_meV_per_magnetic_atom": 0.8}]}, "ground_state": {"method": "r²SCAN+U", "program": "dft", "energy_above_hull_meV_per_atom": 0}, "notes_on_the_results": {"notes": ["By their coarse meshes of k-points, the list's energies can be several meV off.", "The lowest orders that were compared lie within 1 meV per magnetic atom of each other, so in this method the crystal would order only below about 10 K, if at all, unless other pairs of spins couple more strongly.", "The magnetic order is undecided, since the lowest states are too close to rank with confidence. One of them has opposed spins and no net moment, and the values are for another.", "This is the lowest state found from seven collinear starts. The list's distances and energies, per Ce or Cm atom, are from rougher runs with fewer k-points, on the structure relaxed from parallel spins. With the full k-points, and relaxed only where that promised a gain, the best other state lies within 0.1 meV per Ce or Cm atom of it. The gap depends on the order: in r²SCAN+U and on the same k-points, another state, with opposed spins and no net moment, has a gap that is 0.06 eV wider. The list leaves out further states, from +0.3 up."]}}